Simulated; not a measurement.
{"formula": "BaAl2Cl8", "space_group": "P2/c", "property": "band gap under pressure", "method": {"name": "r²SCAN+rVV10, from cells of slightly less and more volume with the shape and atoms relaxed, at 0 K", "program": "dft", "known_error": "In our tests of r²SCAN on nine mostly stiff crystals without moments, the gap's dE/d ln V was on average 1.0 eV from the measured one and its dE/dP 7 meV per GPa, though a soft crystal's error per GPa can be many times that."}, "notes": ["Its molecules, chains or layers are only weakly bound to one another, so the modulus, and any slope per GPa, is rough.", "The remaining notes are on the crystal's structure and ground state.", "The gap of a halide in r²SCAN+rVV10 is typically 25 to 35% too narrow, by our tests."], "caution": "Some of these results are doubtful; see the notes after them.", "structure": {"cell": {"a": 7.541, "b": 7.114, "c": 12.41, "beta": 102.79}, "sites": [["Ba", "2e", 0, 0.1405, 0.25], ["Al", "4g", 0.2114, 0.2807, 0.947], ["Cl", "4g", 0.0728, 0.208, 0.602], ["Cl", "4g", 0.2602, 0.4441, 0.3897], ["Cl", "4g", 0.2929, 0.28, 0.1239], ["Cl", "4g", 0.3554, 0.0749, 0.8734]], "relaxed_in": "r²SCAN+rVV10", "starting_structure": "a calculated one from the Materials Project"}, "values": {"gap_slope_with_pressure_meV_per_GPa": 34.9, "gap_slope_with_log_volume_eV": -0.38, "least_direct_gap_slope_with_log_volume_eV": null, "hydrostatic_bulk_modulus_GPa": 10.8}, "ground_state": {"method": "r²SCAN+rVV10", "program": "dft", "energy_above_hull_meV_per_atom": 0, "band_gap_eV": 6.19, "magnetic_order": "none"}, "notes_on_the_results": {"notes": ["With 2% less and more volume (steps of 0.02 in ln V), and the shape and atoms relaxed, the pressure changes by +0.24 and −0.20 GPa, which is a bulk modulus of 10.8 GPa. Each 1% of volume changes a by 0.57%, b by 0.17% and c by 0.17%, and the angles too.", "The r²SCAN+rVV10 gap changes by +8 meV when squeezed and by −7 meV when stretched, so dE/d ln V is −0.38 eV and dE/dP is 34.9 meV per GPa.", "The least direct gap changes by +10 meV when squeezed and by −18 meV when stretched. Those make no single slope. The squeezed side alone gives a dE/d ln V of −0.50 eV and the stretched side −0.91, and neither counts as a result.", "A slope of under 1 eV in the volume is within the method's error, so even its sign is unsure.", "The remaining notes are on the crystal's structure and ground state.", "Learned potentials relaxed some other structures of this formula and put them higher, and DFT didn't calculate them, so one may still be lower."]}, "run_times": {"this_property": ["r²SCAN+rVV10 relaxation in a fixed cell, 9 runs (22 atoms, 60 k-points): from 16 s (1 step) to 35 s (5 steps) on 16 vCPUs (AMD EPYC), summing to 3.8 min.", "r²SCAN+rVV10 single point with band energies, 3 runs (22 atoms, 18 k-points, bands at 39 k-points): 12 to 15 s each on 16 vCPUs (AMD EPYC), summing to 41 s.", "Together these used 71 vCPU-minutes."]}}